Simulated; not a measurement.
{"formula": "AgCuZnSiTe4", "space_group": "I-4", "property": "Seebeck coefficient against doping and temperature", "of": {"carriers": "electrons"}, "method": {"name": "Boltzmann equation at a constant relaxation time, on r²SCAN's bands with spin–orbit coupling and without rVV10", "program": "The DFT code and BoltzTraP2 26.3.1", "known_error": "In our tests on 18 doped crystals with gaps under 1 eV in r²SCAN, it missed 76 measured coefficients by 24 μV/K in the median, and nine in ten by under 100."}, "notes": ["BoltzTraP2 interpolated the bands from 243 k-points that symmetry leaves distinct, and misses further points near the edges by about 1 meV.", "The undoped values hang on the gap, and the coefficient above all on the assumption that electrons and holes have the same relaxation time. At 300 K they hold only for a perfect crystal, since a real one's defects can outnumber so few carriers.", "Each mass is that of one parabolic band with as many electrons and the same conductivity or Seebeck coefficient. Those are of the electrons alone, and count the undoped crystal's own among them.", "The values without an axis are for grains of all orientations side by side.", "While one sign of carrier conducts, the coefficient depends on how the relaxation time changes with energy, and not on its length. The second set of values has scattering in proportion to the density of states, which in doped crystals missed measurements by more, nearly always falling short, and sometimes had the wrong sign.", "Doping only moves the Fermi level in the static crystal's bands, which is crude at 10²¹ per cm³. Phonon drag and polarons are left out, and whether the crystal can be so doped or so heated isn't calculated.", "The remaining notes are on the crystal's structure and ground state.", "The ground state's two gaps alone don't show whether spin–orbit coupling has inverted the bands.", "r²SCAN+rVV10 puts Cu's and Ag's filled d levels too high, so such a compound's gap is typically 0.6 to 1.1 eV too narrow, and can close.", "With spin–orbit coupling a gap in r²SCAN+rVV10 is usually too narrow, unless the bands are inverted, so it needn't be nearer the real one than the gap without."], "caution": "Some of these results are doubtful; see the notes after them.", "values": {"net_doping_per_cm3": [1e+18, 1e+19, 1e+20, 1e+21], "seebeck_coefficient_microvolt_per_K": {"300 K": [-349, -184, -65, -29], "600 K": [-311, -278, -123, -56], "900 K": [-138, -253, -174, -78]}, "seebeck_coefficient_with_scattering_by_density_of_states_microvolt_per_K": {"300 K": [-188, -72, -25, 23], "600 K": [-246, -164, -54, 24], "900 K": [-158, -184, -84, 15]}, "seebeck_coefficient_by_axis_microvolt_per_K": {"a": {"300 K": [-351, -185, -66, -35], "600 K": [-320, -281, -127, -65], "900 K": [-158, -264, -181, -88]}, "c": {"300 K": [-345, -179, -61, -1], "600 K": [-285, -269, -113, -13], "900 K": [-85, -220, -152, -26]}}, "conductivity_over_relaxation_time_1e18_per_ohm_m_s": {"300 K": [0.15, 1.3, 10, 50], "600 K": [0.2, 1.2, 9.6, 50], "900 K": [0.84, 1.3, 8.4, 47]}, "conductivity_over_relaxation_time_by_axis_1e18_per_ohm_m_s": {"a": {"300 K": [0.16, 1.5, 12, 64], "600 K": [0.21, 1.3, 11, 62], "900 K": [0.92, 1.5, 9.6, 60]}, "c": {"300 K": [0.13, 1.1, 8.0, 24], "600 K": [0.16, 0.92, 7.2, 24], "900 K": [0.68, 1.0, 6.0, 22]}}, "undoped_seebeck_coefficient_microvolt_per_K": {"300 K": -264, "600 K": -165, "900 K": -113}, "undoped_seebeck_coefficient_with_scattering_by_density_of_states_microvolt_per_K": {"300 K": -332, "600 K": -191, "900 K": -149}, "undoped_seebeck_coefficient_by_axis_microvolt_per_K": {"a": {"300 K": -254, "600 K": -181, "900 K": -134}, "c": {"300 K": -290, "600 K": -123, "900 K": -59}}, "undoped_conductivity_over_relaxation_time_1e18_per_ohm_m_s": {"300 K": 0.0018, "600 K": 0.14, "900 K": 0.82}, "undoped_conductivity_over_relaxation_time_by_axis_1e18_per_ohm_m_s": {"a": {"300 K": 0.002, "600 K": 0.15, "900 K": 0.89}, "c": {"300 K": 0.0015, "600 K": 0.12, "900 K": 0.67}}, "undoped_carriers_of_each_sign_per_cm3": {"300 K": 7800000000000000.0, "600 K": 8.1e+17, "900 K": 5.6e+18}, "fermi_level_above_the_conduction_band_bottom_eV": {"300 K": [-0.02, 0.05, 0.19, 0.5], "600 K": [-0.11, 0.0, 0.17, 0.48], "900 K": [-0.13, -0.07, 0.13, 0.45]}, "conductivity_mass_in_electron_masses": {"300 K": [0.18, 0.21, 0.27, 0.56], "600 K": [0.24, 0.25, 0.29, 0.57], "900 K": [0.29, 0.29, 0.34, 0.6]}, "seebeck_mass_in_electron_masses": {"300 K": [0.32, 0.39, 0.48, 0.97], "600 K": [0.42, 0.44, 0.5, 0.96], "900 K": [0.5, 0.5, 0.56, 0.9]}, "highest_power_factor_over_relaxation_time_1e10_W_per_m_K2_s": {"300 K": 5.1, "600 K": 16, "900 K": 29}, "doping_at_that_power_factor_per_cm3": {"300 K": 3e+19, "600 K": 1e+21, "900 K": 9e+20}, "seebeck_coefficient_at_that_power_factor_microvolt_per_K": {"300 K": -121, "600 K": -56, "900 K": -82}, "with_a_coefficient_of_at_least_100_microvolt_per_K": {"highest_power_factor_over_relaxation_time_1e10_W_per_m_K2_s": {"600 K": 15, "900 K": 28}, "doping_at_that_power_factor_per_cm3": {"600 K": 9e+19, "900 K": 5e+20}, "seebeck_coefficient_at_that_power_factor_microvolt_per_K": {"600 K": -128, "900 K": -100}}, "gap_of_these_bands_eV": 0.31}, "structure": {"cell": {"a": 6.038, "c": 12.176}, "sites": [["Ag", "2a", 0, 0, 0], ["Cu", "2b", 0, 0, 0.5], ["Zn", "2c", 0, 0.5, 0.25], ["Si", "2d", 0, 0.5, 0.75], ["Te", "8g", 0.228, 0.2461, 0.6266]], "relaxed_in": "r²SCAN+rVV10", "starting_structure": "a calculated one from the Open Quantum Materials Database"}, "ground_state": {"method": "r²SCAN+rVV10", "program": "dft", "energy_above_hull_meV_per_atom": 28, "magnetic_order": "none"}, "notes_on_the_results": {"notes": ["The undoped crystal's own electrons and holes change the coefficient by 10 μV/K or more up to 10¹⁸ per cm³ at 600 K and up to 10¹⁹ at 900 K, and the second set's often at heavier doping and lower temperature too. Those values hang on the gap, and on giving electrons and holes the same relaxation time. r²SCAN usually makes a gap too narrow. HSE06 gives these bands a gap of 0.79 eV.", "The bands have a gap of 0.31 eV, against a gap of 0.48 eV without spin–orbit coupling.", "Within 0.3 eV of their bottom, the conduction bands have minima at Γ (one valley) and at the zone-boundary point k = (0.5, 0.5, 0) (2 valleys, 0.04 eV higher). Here k is in the reciprocal axes of the conventional cell. Valleys with a barrier of under 15 meV between them count as one.", "The highest power factor is sought among the dopings of 10¹⁷ to 10²¹ per cm³ that give the coefficient the carriers' own sign, and leave the Fermi level within 0.5 eV of the gap. At 600 K it is still rising at one of those limits. At 600 and 900 K its coefficient is under 100 μV/K in size, so the carriers' own conduction of heat would leave a poor thermoelectric."]}, "run_times": {"this_property": ["r²SCAN single point, 2 runs (8 atoms): 7 s (4×4×4 k-mesh) and 31 s (200 k-points) on 4 vCPUs (Intel Xeon).", "r²SCAN single point with band energies, 2 runs (8 atoms, 5×5×5 k-mesh): 6 s (bands at 3 k-points) and 46 s (bands at 97 k-points) on 4 vCPUs.", "r²SCAN+SOC single point with band energies, 4 runs (8 atoms, 75 k-points): from 17 s (bands at 20 k-points) to 65 s (bands at 113 k-points) on 16 vCPUs (AMD EPYC), summing to 2.5 min.", "BoltzTraP2, band interpolation and Boltzmann transport (8 atoms, 10 bands, 243 irreducible k-points): 12 s on 4 vCPUs (AMD EPYC).", "BoltzTraP2, band interpolation and search for valleys (8 atoms, 10 bands, 243 irreducible k-points): 10 s on 4 vCPUs (AMD EPYC).", "Together these used 47 vCPU-minutes."]}}